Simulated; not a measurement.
{"formula": "ZrCo2Zn", "space_group": "Fm-3m", "property": "plasma frequency and Fermi velocity", "method": {"name": "r²SCAN", "program": "The DFT code and BoltzTraP2 26.3.1", "known_error": "In our tests on 28 metals, its plasma frequencies missed the measured ones by 13% in the median and were mostly too high, most of all in the magnets Fe and FeSn, at 1.7 and 2.6 times the measured."}, "notes": ["BoltzTraP2 interpolated the bands from 180 irreducible k-points. The sums over the Fermi surface are at 300 K, without spin–orbit coupling, averaged over magnetic domains. The plasma frequency is Drude's, unscreened. All electrons are taken to have one mean free path λ, which isn't calculated. Correlations that make electrons heavier are left out.", "These are the figures of the magnetic order that is given, and can change much with that order.", "The remaining notes are on the crystal's structure and ground state.", "r²SCAN puts the magnetic metals Cr, Fe and Co too low in energy beside many of their compounds, so one that has been made can seem unstable, most of all where that element is among its competing phases.", "r²SCAN can give a metal moments that are too large, or that the real one lacks, and can choose the wrong order."], "caution": "The crystal's structure or ground state is in some doubt; see the notes after the results.", "structure": {"cell": {"a": 6.062}, "sites": [["Zr", "4a", 0, 0, 0], ["Co", "8c", 0.25, 0.25, 0.25], ["Zn", "4b", 0.5, 0.5, 0.5]], "relaxed_in": "r²SCAN", "starting_structure": "a calculated one from the Materials Project"}, "values": {"plasma_frequency_eV": 3.28, "rms_fermi_velocity_1e5_m_per_s": 3.77, "resistivity_times_mean_free_path_1e-16_ohm_m2": 18.6}, "ground_state": {"method": "r²SCAN", "program": "dft", "energy_above_hull_meV_per_atom": 34, "magnetic_order": "antiferromagnetic"}, "notes_on_the_results": {"notes": ["On their own k-mesh, these sums have 0.40 states per eV and atom at the Fermi level.", "The remaining notes are on the crystal's structure and ground state.", "In its magnetic order, a distortion strains the crystal by up to 2.2%, which is averaged out in the structure that is given."]}, "run_times": {"this_property": ["r²SCAN single point with band energies, 3 runs (8 atoms, 768 k-points, spin-polarised): from 13 s (bands at 75 k-points) to 27 s (bands at 320 k-points) on 16 vCPUs (AMD EPYC), summing to 53 s.", "BoltzTraP2, band interpolation and Boltzmann transport, 2 runs (8 atoms, 10 bands): 6 s (75 irreducible k-points) and 7 s (180 irreducible k-points) on 4 vCPUs (AMD EPYC).", "Together these used 15 vCPU-minutes."]}}